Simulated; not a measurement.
{"formula": "CaHfTeO6", "space_group": "P-31c", "property": "orbital make-up of the electronic states", "method": {"name": "r²SCAN, with Löwdin's projections of the states", "program": "our DFT code", "known_error": "In our tests on 61 crystals, our DFT code and VASP agreed within 0.05 eV on a centre and 1 point on a share nine times in ten, but another choice of orbitals often changes a share by 10 to 60% of itself, and typically moves a centre by 0.1 eV, or by 0.3 for an early metal's d and 0.7 for a metal's p."}, "notes": ["Our DFT code projects the states on free atoms' orbitals, made orthogonal by Löwdin's method, and our own script averages over energy, so counts and shares are approximate.", "A shell's centre is the mean energy of the middle 80% of its filled states, over all its element's atoms, and its marks are the means around their 10% and 90% points. Its count includes its share of the bonds, so a formally empty shell has one too.", "What a shell has below the lowest energy that is counted, as in the 2s bands of N, O and F, is left out, so its count can be short.", "Energies are from the valence-band top, and states are counted down to −12 eV, or −17 for Te 5s. A shell may have gaps between its marks, so its centre is a mean and needn't be a level. Weight in a distant band can pull a mark far out, and the centre too.", "The shares of the highest filled and the lowest empty state are means over any states that are degenerate with them. Those within 0.3 eV can differ, since a flatter band nearby can outweigh that state.", "The rest of the states lies in shells that aren't named, such as most elements' outer s, or in no orbital, as between the atoms. Most metals' empty p shells aren't projected on, so their neighbours' counts and shares take in part of that weight.", "The empty d shell of Ca is projected on for the shares, and not for the counts.", "The d shell of Ca is wide enough to take in part of the neighbours' states, so its weight in the filled states can be too high.", "These states are calculated without spin–orbit coupling, which would split Hf 5d and Te 5p.", "The remaining notes are on the crystal's structure and ground state.", "The gap in r²SCAN is typically 20 to 30% too narrow, by our tests."], "values": {"filled_shells": {"Hf 5d": {"electrons_per_atom": 1.6, "centre_eV": -2.8, "lower_mark_eV": -5.0, "upper_mark_eV": -1.0}, "Te 5s": {"electrons_per_atom": 0.7, "centre_eV": -8.63, "lower_mark_eV": -9.0, "upper_mark_eV": -8.1}, "Te 5p": {"electrons_per_atom": 1.2, "centre_eV": -4.86, "lower_mark_eV": -5.1, "upper_mark_eV": -4.0}, "O 2p": {"electrons_per_atom": 5.0, "centre_eV": -1.87, "lower_mark_eV": -4.7, "upper_mark_eV": -0.4}}, "shares_within_0.3_eV_of_the_valence_band_top_percent": {"O 2p": 96, "Hf 5d": 1, "Ca 3d": 1, "the rest": 2}, "shares_within_0.3_eV_of_the_conduction_band_bottom_percent": {"O 2p": 28, "Te 5s": 26, "Hf 5d": 22, "the rest": 24}, "shares_of_the_highest_filled_state_percent": {"O 2p": 98, "the rest": 2}, "shares_of_the_lowest_empty_state_percent": {"O 2p": 24, "Te 5s": 23, "Hf 5d": 16, "the rest": 36}}, "structure": {"cell": {"a": 5.349, "c": 9.855}, "sites": [["Ca", "2b", 0, 0, 0], ["Hf", "2c", "1/3", "2/3", 0.25], ["Te", "2d", "2/3", "1/3", 0.25], ["O", "12i", 0.0223, 0.3794, 0.641]], "relaxed_in": "r²SCAN", "starting_structure": "a calculated one from the Alexandria database"}, "ground_state": {"method": "r²SCAN", "program": "our DFT code", "energy_above_hull_meV_per_atom": 27, "magnetic_order": "none"}, "run_times": {"this_property": ["Our DFT code, r²SCAN single point with density of states, 2 runs (18 atoms, 108 k-points, 864-point k-mesh for the density of states): 16 s each on 16 vCPUs (AMD EPYC).", "Of these, the runs added for the analysis of the shells (methods run: r²SCAN) used 4.3 vCPU-minutes.", "Of these, the runs added for the analysis of the band edges (methods run: r²SCAN) used 4.3 vCPU-minutes.", "A calculation may also rest on runs that weren't added for it."]}}